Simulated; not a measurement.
{"formula": "NiPdCuSn", "space_group": "F-43m", "property": "orbital make-up of the electronic states", "method": {"name": "r²SCAN, with Löwdin's projections of the states", "program": "our DFT code", "known_error": "In our tests on 61 crystals, our DFT code and VASP agreed within 0.05 eV on a centre and 1 point on a share nine times in ten, but another choice of orbitals often changes a share by 10 to 60% of itself, and typically moves a centre by 0.1 eV, or by 0.3 for an early metal's d and 0.7 for a metal's p."}, "notes": ["Our DFT code projects the states on free atoms' orbitals, made orthogonal by Löwdin's method, and our own script averages over energy, so counts and shares are approximate.", "A shell's centre is the mean energy of the middle 80% of its filled states, over all its element's atoms, and its marks are the means around their 10% and 90% points. Its count includes its share of the bonds, so a formally empty shell has one too.", "Energies are from the Fermi level, and states are counted down to −12 eV, or −17 for Sn 5s and Sn 5p. A shell may have gaps between its marks, so its centre is a mean and needn't be a level. Weight in a distant band can pull a mark far out, and the centre too.", "Densities of states are of both spins, and are converged to about 5%, except beside narrow peaks and in dips. Those at the Fermi level are averaged over about 0.1 eV, so beside a steep edge they take in its tail.", "The rest of the states lies in shells that aren't named, such as most elements' outer s, or in no orbital, as between the atoms. Most metals' empty p shells aren't projected on, so their neighbours' counts and shares take in part of that weight.", "These states are calculated without spin–orbit coupling, which would split Sn 5p."], "structure": {"cell": {"a": 6.111}, "sites": [["Ni", "4a", 0, 0, 0], ["Pd", "4b", 0.5, 0.5, 0.5], ["Cu", "4c", 0.25, 0.25, 0.25], ["Sn", "4d", 0.75, 0.75, 0.75]], "relaxed_in": "r²SCAN", "starting_structure": "a calculated one from the Alexandria database"}, "values": {"filled_shells": {"Ni 3d": {"electrons_per_atom": 9.0, "centre_eV": -1.61, "lower_mark_eV": -3.2, "upper_mark_eV": -0.8}, "Pd 4d": {"electrons_per_atom": 9.4, "centre_eV": -3.73, "lower_mark_eV": -5.5, "upper_mark_eV": -1.7}, "Cu 3d": {"electrons_per_atom": 9.8, "centre_eV": -2.78, "lower_mark_eV": -4.2, "upper_mark_eV": -1.6}, "Sn 5s": {"electrons_per_atom": 1.4, "centre_eV": -8.6, "lower_mark_eV": -10.2, "upper_mark_eV": -3.3}, "Sn 5p": {"electrons_per_atom": 3.0, "centre_eV": -4.19, "lower_mark_eV": -6.5, "upper_mark_eV": -1.0}}, "states_at_the_fermi_level_per_eV_per_atom": 0.44, "mean_states_per_eV_per_atom_in_ranges_from_the_fermi_level": {"−1.5 to 0 eV": 1.16, "−0.3 to 0 eV": 0.51, "0 to 0.3 eV": 0.41, "0 to 1.5 eV": 0.32}, "shares_at_the_fermi_level_percent": {"Ni 3d": 37, "Sn 5p": 24, "Pd 4d": 14, "Cu 3d": 7, "Sn 5s": 3, "the rest": 14}, "states_at_the_fermi_level_per_eV_per_atom_of_its_element": {"Ni 3d": 0.67, "Pd 4d": 0.24, "Cu 3d": 0.12, "Sn 5s": 0.061, "Sn 5p": 0.43}}, "ground_state": {"method": "r²SCAN", "program": "our DFT code", "energy_above_hull_meV_per_atom": 69, "magnetic_order": "none"}, "notes_on_the_results": {"notes": ["Within 1.5 eV of the Fermi level the density of states, per eV and atom and averaged over about 0.1 eV, is highest (3.02) at −1.25 eV. It stays above half of that from −1.48 to −1.02 eV. Within 1.5 eV of the Fermi level it is lowest (0.23) at the upper end of that range."]}, "run_times": {"this_property": ["Our DFT code, r²SCAN single point with density of states (4 atoms, 10×10×10 k-mesh, 19×19×19 k-mesh for the density of states): 42 s on 4 vCPUs (Intel Xeon)."]}}